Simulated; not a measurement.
{"formula": "La2Co2Zn2C", "space_group": "C2/m", "property": "relaxed structure and formation energy", "method": {"name": "r²SCAN", "program": "dft", "known_error": "On magnetic metals in our tests, it missed measured formation enthalpies by 0.08 eV per atom and volumes by 2% on average. Its competing phases and elements may have used any of our builds. Put on one zero, their energies agreed within 0.13 meV per atom in nine of ten, but about one magnetic run in fifty ended in another state."}, "notes": ["A learned potential took the relaxation's first steps, and DFT finished it. No distortion of lower symmetry was looked for, except any that an order of spins or orbitals brings, so the crystal may be unstable against one.", "The hull is built from a list of measured and predicted phases of these elements, in the same method. Most of those were relaxed by a learned potential and then loosely by DFT, which in a few left the potential's cell as it was.", "In our tests the cohesive energies of 22 transition metals missed by 0.4 eV per atom on average, and a compound carries its elements' errors in proportion.", "The states at the Fermi level are averaged over about 0.1 eV.", "Our list of phases has no other structure of this formula, so none was compared.", "r²SCAN puts the magnetic metals Cr, Fe and Co too low in energy beside many of their compounds, so one that has been made can seem unstable, most of all where that element is among its competing phases. In our tests, the formation energies of CoSb, Co₂P, Zr₂Co, HfCo₂, FeGe, FeSi and Cr₃Si lay about 0.1 to 0.2 eV per atom above measured ones, but those of Pt's alloys with Cr or Fe (CrPt₃, FePt, FePt₃ and Fe₃Pt) lay about as far below.", "r²SCAN can give a metal moments that are too large, or that the real one lacks, and can choose the wrong order."], "structure": {"cell": {"a": 11.238, "b": 4.163, "c": 7.34, "beta": 130.79}, "sites": [["La", "4i", 0.4509, 0, 0.1885], ["Co", "4i", 0.1878, 0, 0.2876], ["Zn", "4i", 0.1719, 0, 0.6085], ["C", "2a", 0, 0, 0]], "relaxed_in": "r²SCAN", "before_relaxation": {"source": "a calculated one from the Alexandria database", "space_group": "C2/m", "cell": {"a": 11.04, "b": 4.22, "c": 7.366, "beta": 131.05}, "sites": [["La", "4i", 0.4477, 0, 0.1812], ["Co", "4i", 0.1895, 0, 0.292], ["Zn", "4i", 0.1639, 0, 0.6037], ["C", "2a", 0, 0, 0]]}}, "values": {"formation_energy_eV_per_atom": -0.196, "energy_above_hull_meV_per_atom": 77, "cohesive_energy_eV_per_atom": 4.18, "band_gap_eV": 0.0, "states_at_fermi_level_per_eV_per_atom": 0.51, "unenhanced_sommerfeld_coefficient_mJ_per_K2_per_mol_of_atoms": 1.2, "density_g_per_cm3": 6.88, "volume_Å3_per_atom": 18.57, "magnetic_order": "antiferromagnetic", "kind_of_order_is_decided_in_this_method": true, "net_moment_μB_per_formula_unit": 0.0, "dimensions_of_bonding": 3, "is_polar": false, "nearest_neighbours_Å": {"Co–C": 1.76, "Co–Zn": 2.41, "La–C": 2.75}, "neighbours": {"La": "2 C at 2.75 Å (99° apart), 6 Co at 3.07 to 3.48 Å, 6 Zn at 3.16 to 3.46 Å and 4 La (1 at 3.59, 1 at 3.94 and 2 at 4.01 Å)", "Co": "1 C at 1.76 Å, 3 Zn (2 at 2.41 and 1 at 2.48 Å), 6 La at 3.07 to 3.48 Å and 2 Co at 3.21 Å", "Zn": "3 Co (2 at 2.41 and 1 at 2.48 Å), 1 Zn at 3.07 Å and 5 La (2 at 3.16, 1 at 3.24 and 2 at 3.34 Å)", "C": "2 Co at 1.76 Å (180° apart) and 4 La at 2.75 Å [CCo₂La₄ octahedron, angles 81 to 99°]"}, "lowest_mixture_of_other_formulas": [{"formula": "LaCo2Zn", "space_group": "Pmma", "share_of_atoms": 0.381, "formation_energy_eV_per_atom": -0.177, "structure_is_from": "Alexandria"}, {"formula": "LaZn2", "space_group": "Imma", "share_of_atoms": 0.286, "formation_energy_eV_per_atom": -0.4, "structure_is_from": "the Materials Project"}, {"formula": "LaCoC2", "space_group": "Cc", "share_of_atoms": 0.286, "formation_energy_eV_per_atom": -0.307, "structure_is_from": "the Materials Project"}, {"formula": "LaCo", "space_group": "P6_3/mmc", "share_of_atoms": 0.048, "formation_energy_eV_per_atom": -0.07, "structure_is_from": "our own calculations"}], "energy_above_that_mixture_meV_per_atom": 77}, "notes_on_the_results": {"notes": ["The formation energy is relative to double hcp La, ferromagnetic fcc Co (lower in r²SCAN than its usual form), hcp Zn and graphite."]}, "run_times": {"relaxation_and_ground_state": ["The learned potential PET-OMat, first guess at the structure, which DFT may not use (7 atoms): 8 s on 4 vCPUs (AMD EPYC).", "r²SCAN single point, 11 runs (7 atoms): from 10 s (300 k-points, light settings) to 35 s (288 k-points, spin-polarised, light settings) on 4 vCPUs (AMD EPYC), summing to 4.3 min.", "r²SCAN single point, 17 runs: from 7 s (14 atoms, 144 k-points, spin-polarised, light settings) to 43 s (14 atoms, 384 k-points, spin-polarised) on 16 vCPUs, summing to 4.7 min.", "r²SCAN relaxation, 4 runs: from 11 s (7 atoms, 300 k-points, 6 steps) to 34 s (14 atoms, 168 k-points, spin-polarised, 8 steps) on 16 vCPUs (AMD EPYC), summing to 91 s.", "r²SCAN single point with band energies (14 atoms, 384 k-points, bands at 239 k-points, spin-polarised): 38 s on 16 vCPUs (AMD EPYC).", "Together these used 2.1 vCPU-hours."]}}